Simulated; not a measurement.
{"formula": "ZrP2O7", "space_group": "Pnnm", "property": "point defect", "of": {"defect": "interstitial Zr"}, "method": {"name": "r²SCAN supercell at one k-point, searched from several starting structures in PBEsol, corrected for its size, and set against HSE06's band edges", "program": "VASP 6.6.1, with our DFT code for the band edges and the permittivity, and pydefect 0.10.1 for the correction"}, "notes": ["Charges from +4 to −2 were calculated, in a supercell of 80 atoms whose images lie 10.9 Å apart. There, at one mean-value k-point, away from Γ, VASP relaxed 15 defect structures with PBEsol, and then, with r²SCAN, the best at each charge that the defect held. A relaxation stops, often at its first step in the second functional, once it is predicted to gain under 4 meV more in the first or 8 meV in the second, and that gain is counted. One that runs out of steps may have up to 50 meV left. The size correction (after Kumagai and Oba) uses a static permittivity of 7.8 to 8.3 by axis.", "Each charge's spin was chosen at a k-point that splits degenerate levels, and in PBEsol unless another came close there, so a higher one may be the true one. Only its likeliest places were calculated, so a lower one may have been missed. Only the nearest neighbours are listed, so longer bonds may be left out.", "The remaining notes are on the crystal's structure and ground state.", "A real form can lie above another if it is made at high pressure or temperature. DFT can also misrank two forms, as r²SCAN puts rutile above anatase, and hcp Co above bcc.", "The gap in r²SCAN is typically 20 to 30% too narrow, by our tests."], "caution": "Some of these results are doubtful; see the notes after them.", "structure": {"cell": {"a": 6.797, "b": 8.482, "c": 5.442}, "sites": [["Zr", "2a", 0, 0, 0], ["P", "4g", 0.1889, 0.3932, 0], ["O", "2c", 0, 0.5, 0], ["O", "4g", 0.1189, 0.2242, 0], ["O", "8h", 0.198, 0.933, 0.2691]], "relaxed_in": "r²SCAN", "starting_structure": "a measured one from the Crystallography Open Database"}, "values": {"stable_charges": null, "transition_levels": null, "formation_energy_with_fermi_level_at_valence_band_top_eV": null, "formation_energy_with_fermi_level_in_mid_gap_eV": null}, "ground_state": {"method": "r²SCAN", "program": "our DFT code", "energy_above_hull_meV_per_atom": 19, "magnetic_order": "none"}, "notes_on_the_results": {"notes": ["The perfect crystal gains by a distortion that a defect or a carrier set off in another calculation, so it is probably unstable at 0 K, and these numbers are for the undistorted form.", "The band edges are HSE06's, by our DFT code, 6.1 eV apart. Aligned by the mean electrostatic potential, HSE06's valence-band top lies 0.82 eV below r²SCAN's, and its conduction-band bottom 0.35 eV above r²SCAN's, whose gap is 4.90 eV with the supercell's settings. Unless it is said below, a deep level stays put while those edges move, so its depth changes by that edge's shift.", "The defect's levels aren't settled, since at a charge of +1, 0 and −2 the whole cell rearranged. Started from the same rearrangement, the perfect supercell gains nothing that matters in PBEsol, so the rearrangement is the defect's own, and reaches too far for this cell.", "The study goes on without counting those runs of the defect, so none of the numbers below is settled. That leaves no calculated state at a charge of −2, though one there may be stable. It may lie far lower, so any formation energy below may be far too high, and any charge beyond those that were calculated is a guess. As the Fermi level rises through the gap, the defect's charge goes from +4 to +3, then +2, then −1. (+4/+3) lies 2.03 eV above the valence-band top and 4.04 eV below the conduction-band bottom. (+3/+2) lies 3.77 eV above the valence-band top and 2.30 eV below the conduction-band bottom. (+2/−1) lies 4.86 eV above the valence-band top and 1.21 eV below the conduction-band bottom. It takes more than one electron at once (negative U), and there the charge +1 lies 0.39 eV higher and 0 lies 0.41 eV higher.", "At a charge of +4, it has 7 O at 2.15 to 2.40 Å, and 2 O atoms have moved 0.6 to 0.8 Å towards it. At a charge of +3, with one unpaired electron and 91% of the atoms' spin on one Zr, it has 5 O at 2.15 to 2.27 Å. At a charge of +2, it has 5 O at 2.16 to 2.31 Å, and 4 O atoms have moved 0.6 to 0.7 Å off their sites. At a charge of −1, with one unpaired electron and 73% of the atoms' spin on one Zr, it has 6 O at 2.31 to 2.59 Å, 1 P at 2.49 Å and 1 Zr at 2.80 Å, and one P atom has moved 1.3 Å towards it.", "Formation energy, not settled: 3.98 eV with the Fermi level in mid-gap (−7.16 eV at the valence-band top and 7.16 eV at the conduction-band bottom), under the conditions of growth that favour the defect most, with a chemical potential, counted from the element at 0 K, of −5.10 eV for Zr, in equilibrium with elemental P and solid Zr₂O(PO₄)₂ from the Materials Project. Under the conditions that favour it least, it costs 5.68 eV more. Where the energy is below zero, the defect would form until it had moved the Fermi level.", "At a charge of +2 the defect can capture a hole from the valence-band top, which frees 3.77 eV. Its luminescence isn't settled, since its levels aren't, so these numbers are only for information. The atoms then move, by 3.8 amu^½ Å in mass-weighted distance, and give 1.38 eV to phonons, so the emission peaks at 2.39 eV. Of that relaxation, 0.61 eV is the correction for the cell's size, mostly for the ions' polarisation beyond it. The motion and its forces are only those within the cell. By the forces that set off that motion, the phonons' mean energy is 78 meV, and so the Huang–Rhys factor is 18. That makes the band 0.77 eV wide at half its height in the cold, and 0.81 eV at 300 K. The two states' parabolas cross 1.0 eV up, which is the classical barrier to capture without light. Any error in HSE06's gap passes into these energies.", "At a charge of +1, 0 and −2 at least one starting structure didn't settle, or rearranged the whole cell, and is left out. Where Zr has a partly filled d or f shell, its levels are less sure, since r²SCAN misplaces such a shell.", "These further numbers aren't settled. States at a charge of +1, 0 and −2 aren't counted, since the whole cell rearranged. If they are counted, then by r²SCAN's own states, at +4, +3, +2, +1, 0, −1 and −2, (+2/+1) lies 1.90 eV below the conduction-band bottom, (+1/−2) lies 0.99 eV below the conduction-band bottom and the uncounted state at a charge of 0 misses being stable by 0.26 eV.", "The remaining notes are on the crystal's structure and ground state.", "Its volume ends 6% larger than in the measured structure from which it began, which is beyond the usual error.", "The crystal lies 19 meV per atom above another structure of this formula, one built by analogy with a form of HfP₂O₇, in space group P2_1/c."], "on_the_method": {"known_error": "This sort of defect wasn't checked systematically, but donors' levels deeper than 0.1 eV were 0.4 eV from measured ones on average, and anion vacancies' 0.6 eV; formation energies were 0.5 eV off for Schottky and Frenkel pairs, nearly all in halides, and a like calculation of neutral oxygen vacancies was 0.8 eV off."}}, "run_times": {"this_property": ["Our DFT code, r²SCAN single point (20 atoms, 36 k-points): 9 s on 4 vCPUs (Intel Xeon).", "Our DFT code, HSE06 single point with band energies (20 atoms, 24 k-points, bands at 3 k-points): 65 s on 16 vCPUs (Intel Xeon).", "Our DFT code, r²SCAN single point with band energies (20 atoms, 90 k-points, bands at 4 k-points): 20 s on 4 vCPUs (Intel Xeon).", "Our DFT code, r²SCAN DFPT Γ-point phonons, permittivity and Born charges with their ground state (20 atoms, 36 k-points, further k-points of its own for the field's response): 35 s on 16 vCPUs (AMD EPYC).", "pydefect, finite-size charge corrections, 23 runs: 2 to 3 s each on 4 vCPUs (AMD EPYC), summing to 60 s.", "Its runs, timed or not, include those on the perfect crystal, and any on an element, but not those behind its hull of competing phases."]}}